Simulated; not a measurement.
{"formula": "Rb2BaCdF6", "space_group": "P2_1/c", "property": "Bader charges", "method": {"name": "r²SCAN, with Bader's analysis of the density", "program": "our DFT code", "known_error": "In our tests on over 100 crystals, our DFT code's and VASP's mean charges of an element differed by 0.01 e in the median, and by about 0.3 e at most, in perchlorates, where our DFT code's match a calculation with all the electrons."}, "notes": ["A Bader charge is not an oxidation state: in a salt it's usually smaller, and in an alloy it also counts how the atoms share the space.", "Our own script averages the atoms' charges, and gives any maximum of the density on a bond between two like atoms of a non-metal or metalloid to those atoms.", "The remaining notes are on the crystal's structure and ground state.", "The gap of a halide in r²SCAN is typically 25 to 35% too narrow, by our tests."], "structure": {"cell": {"a": 6.497, "b": 6.645, "c": 11.212, "beta": 124.61}, "sites": [["Rb", "4e", 0.2657, 0.0456, 0.751], ["Ba", "2a", 0, 0, 0], ["Cd", "2d", 0.5, 0, 0.5], ["F", "4e", 0.1758, 0.0354, 0.2688], ["F", "4e", 0.2746, 0.6946, 0.0479], ["F", "4e", 0.3627, 0.2264, 0.0531]], "relaxed_in": "r²SCAN", "starting_structure": "a calculated one from the Alexandria database"}, "values": {"mean_charges_e": {"Rb": 0.9, "Ba": 1.7, "Cd": 1.49, "F": -0.83}, "mean_basin_volumes_Å3": {"Rb": 26.7, "Ba": 24.9, "Cd": 14.5, "F": 17.7}}, "ground_state": {"method": "r²SCAN", "program": "our DFT code", "energy_above_hull_meV_per_atom": 55, "magnetic_order": "none"}, "run_times": {"this_property": ["Our DFT code, r²SCAN single point with Bader charges (20 atoms, 96 k-points): 18 s on 16 vCPUs (Intel Xeon)."]}}